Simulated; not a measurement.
{"formula": "La5RuBi2", "space_group": "Pnma", "property": "Bader charges", "method": {"name": "r²SCAN+rVV10, with Bader's analysis of the density", "program": "our DFT code", "known_error": "In our tests on over 100 crystals, our DFT code's and VASP's mean charges of an element differed by 0.01 e in the median, and by about 0.3 e at most, in perchlorates, where our DFT code's match a calculation with all the electrons."}, "notes": ["Sites are numbered by element in the order of the structure's list, and are given only where an element's atoms differ by 0.05 e or more.", "A Bader charge is not an oxidation state: in a salt it's usually smaller, and in an alloy it also counts how the atoms share the space.", "Our own script averages the atoms' charges, and gives any maximum of the density on a bond between two like atoms of a non-metal or metalloid to those atoms.", "Electrons between the atoms, as in an electride, count as an atom's unless the density has a maximum there.", "The values leave out spin–orbit coupling."], "values": {"mean_charges_e": {"La": 1.09, "Ru": -2.04, "Bi": -1.7}, "charges_of_unlike_sites_e": {"La1": 1.01, "La2": 1.21, "La3": 1.25, "La4": 0.98}, "mean_basin_volumes_Å3": {"La": 27.1, "Ru": 32.7, "Bi": 42.7}}, "structure": {"cell": {"a": 12.963, "b": 9.269, "c": 8.448}, "sites": [["La", "4c", 0.0036, 0.25, 0.0428], ["La", "4c", 0.1949, 0.25, 0.6156], ["La", "4c", 0.3029, 0.25, 0.1438], ["La", "8d", 0.0617, 0.5331, 0.3154], ["Ru", "4c", 0.0136, 0.25, 0.4242], ["Bi", "8d", 0.1741, 0.0075, 0.9192]], "relaxed_in": "r²SCAN+rVV10", "starting_structure": "a calculated one from the Alexandria database"}, "ground_state": {"method": "r²SCAN+rVV10", "program": "our DFT code", "energy_above_hull_meV_per_atom": 0, "magnetic_order": "none"}, "run_times": {"this_property": ["Our DFT code, r²SCAN+rVV10 single point with Bader charges (32 atoms, 96 k-points): 2.0 min on 16 vCPUs (Intel Xeon)."]}}